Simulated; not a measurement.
{"fragment": "SiHCl3", "formula": "SiHCl3", "covered_by": "CH3*, 12 in the cell, or 7.8 a nm²", "face": "NbSi₂(10-12)", "about": "Part of a network of reactions for the thermal atomic layer deposition of NbSi2 on itself. The slab was cut from the crystal at rev-vdW-DF2's lattice (a = 4.810, c = 6.607 Å), and is 7.6 Å thick, with its lowest 52% of atoms held and Si outermost. In rev-vdW-DF2 it had the lowest surface energy, by only 1 to 3%, of 24 endings of 6 low-index faces that aren't polar, each in its smallest cell, at chemical potentials midway between those of the film's equilibria with its two neighbouring solids. In rev-vdW-DF2's tests of this slab with Cl, CO and an adatom, a finer k-mesh than the energies' moved an energy of adsorption by up to 0.006 eV (0.5%), a wider cell (where the site was the same) by 0.01 eV (1.0%), and more held layers by 0.03 eV (2.5%), where the percentages are of those energies' mean size.", "method": "Plane-wave PAW DFT in our DFT code. rev-vdW-DF2 made the structures and vibrations, from starts that learned potentials proposed, and r²SCAN+rVV10, optB88-vdW and RPBE are single points on those structures. optB88-vdW is close kin to rev-vdW-DF2, so their agreement shows little. RPBE has no dispersion, so it binds large fragments too weakly, to the slab and to each other. A star marks what is adsorbed. Energies are electronic, with no zero-point energy unless they say so. PET-MAD ran with D3 dispersion. The slab is Nb27Si60, with its lowest 45 atoms held, in a cell of 1.53 nm² by 25 Å, with a dipole correction. Its k-mesh is 2×2 shifted for structures and 3×3 shifted for energies, which are extrapolated from a Gaussian smearing of 0.2 eV. Each energy had a search for lower electronic states. rev-vdW-DF2's also tested for a magnet, and the other methods have spin only where it found one. In a bond or a structure the slab's atoms are marked (s) and the layer's (l), and z is from the slab's highest atom under the layer alone. Atoms count as bonded within 1.22 times the sum of their covalent radii plus 0.1 Å, and hollows of different stacking aren't told apart. Wavenumbers are with the slab held still, so by the reduced mass the stretch of a bond to one of its atoms is too low, by up to about half where that atom is much the lighter. The layer is held still too, so the stretch of a heavy atom's bond to one of its light atoms can be several times too low. The layer's copies are spectators, and whatever the equation names is added to them. Every structure has that same count, which stay whole on the slab but are arranged anew, and its energy is taken against the layer alone, as its own search arranged it, which needn't be the lowest way. What is added can squeeze the spectators into the rest of a small cell, which can cost more than on a wide face at this coverage. Only a metal atom that is added, bare or in a complex, may bond to spectators, and not if one of its ligands is their like. Any other bond to one counts as another species, and so as another step. Whether such a layer would form, or last at a process's temperature, isn't tested here.", "the_layer_alone_in_rev-vdW-DF2": {"copies_by_their_bonds": {"C to 1 Si": 6, "C to 1 Nb and 1 Si; H to 1 Nb": 5, "C to 1 Nb": 1}, "it_rebuilds_the_face": "It moves atoms of the slab by up to about 1.5 Å."}, "known_errors": ["Against 9 binding energies of H, O and small molecules on Ru, Rh and Ir, derived from measurements, the mean absolute error was 0.33 eV (29% of the mean size) in rev-vdW-DF2, 0.49 (43%) in r²SCAN+rVV10, 0.33 (29%) in optB88-vdW and 0.29 (25%) in RPBE. In rev-vdW-DF2, all of them were too strong. RPBE's error is mostly that of NH₃ and two alkanes, which it binds too weakly or not at all. In rev-vdW-DF2, 7 differences between them of over 0.2 eV (0.61 on average) were 25% off, and 100% had the right sign. So rev-vdW-DF2 missed our pass mark (0.2 eV and 25%, with differences under 50% off and 85% right in sign). Trends between faces are barely tested. No measured case had a halogen, a precursor or a large ligand, or was on Mo or a compound.", "That check is of clean faces. Among spectators only two values were checked, water's binding among O on Ru and CO's barrier to burning among O on Rh (with 0.44 of a layer, against the measured 0.5), and the mean absolute error was 0.18 eV (20% of the mean size) in rev-vdW-DF2, 0.33 (37%) in r²SCAN+rVV10, 0.18 (21%) in optB88-vdW and 0.27 (30%) in RPBE. These are too few for a pass.", "A lower arrangement may exist. A fragment that is no step's reactant has seldom had such a start.", "Of 161 random states and tops on covered faces, a search twice as long from another seed found one lower by over 0.1 eV for 29 (18%), by 1.12 eV at most, and only a higher one for 25. It found one for 1 of the 2 that had none.", "In 14 random cases with no spin in the narrower cells, VASP's r²SCAN+rVV10 gave the saddles' heights over their two ends within 0.008 eV of this program's on average (1.0% of their mean size), and 0.04 eV at worst."], "search": "The learned potential PET-MAD relaxed 112 starts, and then 64 changes to the lowest. The starts brought the free molecule down onto the layer or into a hole in it, or took its poses from the clean face, so a lower form may lie behind a barrier. Some were set aside, as one of the slab's atoms left its site (1 start). Another learned potential relaxed the lowest again. DFT relaxed 3 of the proposed structures.", "reaction": "SiHCl3(g) → SiHCl3*", "its_energy_eV": {"covered": {"rev-vdW-DF2": -0.33, "r²SCAN+rVV10": -0.33, "optB88-vdW": -0.51, "RPBE": 0.2, "range": "0.71 eV, 207% of their mean size (0.18 eV without RPBE)", "signs": "differ, but only by RPBE's"}, "clean": {"rev-vdW-DF2": -0.4, "r²SCAN+rVV10": -0.4, "optB88-vdW": -0.5, "RPBE": 0.21}}, "rise_from_the_clean_face_eV": {"rev-vdW-DF2": 0.06, "r²SCAN+rVV10": 0.07, "optB88-vdW": -0.01, "RPBE": -0.02, "range": "0.09 eV, of values near zero (0.08 eV without RPBE)", "signs": "too near zero to tell"}, "in_rev-vdW-DF2": {"bonded": "it lies clear of the slab", "bonded_on_the_clean_face": "no bond to the slab", "bonds_to_the_slab_Å": "none, and the nearest contact is 3.19 Å", "own_bonds_Å": {"Cl1–Si2": 2.05, "Si2–H3": 1.48, "Si2–Cl4": 2.05, "Si2–Cl5": 2.04}, "bader_charge_e": -0.02, "bader_charges_e": {"Cl1": -0.73, "Si2": 2.8, "H3": -0.62, "Cl4": -0.73, "Cl5": -0.73}, "work_function_eV": {"the_layer_alone": 3.68, "with_it": 3.87}, "wavenumbers_cm-1": "14 21 28 37 42 58 165 167 237 463 565 570 775 800 2204", "to_the_nearest_spectators_Å": ["Cl4–H(l) 2.94", "Cl1–H(l) 3.00", "Si2–H(l) 3.09"], "structure_Å": "Cl1 0.00 0.00 4.02; Si2 -1.04 -1.63 3.35; H3 -0.61 -1.97 1.97; Cl4 -3.04 -1.21 3.35; Cl5 -0.67 -3.23 4.57; H(l) -3.86 -2.97 1.15; H(l) 1.30 -0.31 1.33; H(l) -1.61 -3.92 1.35"}, "doubts": ["Some of these results are doubtful; see the notes after them."], "notes_on_the_results": {"doubts": ["SiHCl3*, with the layer, moves an atom of the slab by about 1.44 Å, so it doesn't simply lie on the face as that was cut.", "In rev-vdW-DF2 3 of 5 starts of SiHCl3* on the clean face didn't stay as they were. The lowest of those became SiCl3* + H*, 0.62 eV below the given state, which may be short-lived."]}, "run_times": ["a search for a fragment's layers with the learned potential PET-MAD (167 atoms): 6,294 s on 16 vCPUs (AMD EPYC).", "anneals by molecular dynamics, and relaxations with a learned potential, and not DFT (135 atoms): 96 s on one shared H100.", "relaxations with a learned potential, and not DFT, 2 runs (135 to 140 atoms): 1 to 2 s each on one shared H100.", "rev-vdW-DF2 relaxation of a slab in our DFT code, 7 runs (135 to 140 atoms): 147 to 510 s each on 16 vCPUs (AMD EPYC, Intel Xeon).", "rev-vdW-DF2 single point on a slab in our DFT code, with a search for lower electronic states, 3 runs (135 to 140 atoms): 59 to 1,020 s each on 16 vCPUs (AMD EPYC, Intel Xeon).", "a search for a fragment's poses with the learned potential PET-MAD (92 atoms): 611 s on 16 vCPUs (AMD EPYC).", "a search for a fragment's poses among spectators with the learned potential PET-MAD (140 atoms): 1,078 s on 16 vCPUs (AMD EPYC).", "r²SCAN+rVV10 single point on a slab in our DFT code, with a search for lower electronic states, 2 runs (135 to 140 atoms): 175 to 246 s each on 16 vCPUs (AMD EPYC).", "optB88-vdW single point on a slab in our DFT code, with a search for lower electronic states, 2 runs (135 to 140 atoms): 78 to 86 s each on 16 vCPUs (AMD EPYC).", "RPBE single point on a slab in our DFT code, with a search for lower electronic states, 2 runs (135 to 140 atoms): 64 to 65 s each on 16 vCPUs (AMD EPYC).", "rev-vdW-DF2 force constants of an adsorbate by finite differences in our DFT code (140 atoms): 529 s on 16 vCPUs (AMD EPYC)."]}